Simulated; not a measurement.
{"material": "amorphous Ga₂Zn₂O₅ on monolayer MoS₂", "family": "amorphous insulators on monolayer channels", "design": {"channel": "MoS2", "host": "Ga", "guest": "Zn", "share": 0.5, "nitrogen": 0}, "what": "one cell of amorphous Ga₂Zn₂O₅", "formula": "Ga30Zn30O75", "method": "Quenched from the melt with the learned potential PET-MAD, which also gave the vibrations, and relaxed with its cell in r²SCAN (our DFT code). The gap with vibrations is from one snapshot, so its difference from the gap at rest is noisy. A gap is at Γ. It passes over one filled level for every 20 anions, and up to as many empty ones that are spread over fewer than ten atoms. The optical permittivity is from r²SCAN in VASP.", "check_against_measurements": {"summary": "This method failed its check, against 20 barriers for holes by photoemission on MoS₂ and WS₂ of one or more layers. A change of insulator was 1.31 eV off (root mean square), where 0.5 was allowed and predicting no change gives 1.28. The values were 1.0 eV off, and the worst, one each of TiO₂ and ZnO, 2.5 eV. Three changes of channel on silica were 0.95 eV off, against 0.57. Six conduction edges by internal photoemission were from 0.4 eV too low to 1.4 eV too high. These figures are from before hydrogen was tethered to the anions in the melt. The channel's gap, which the barrier for electrons subtracts, is unchecked, as are the density, the permittivity and the bonds.", "properties": {}}, "caveats": ["By our own rule, a cell is partly crystallised if its cations' strongest Bragg peak is over half a perfect crystal's. Glassy ones have 0.15 to 0.4 of it, and some lie between.", "The hybrid's gaps of these glasses can miss those of real films by about 2 eV either way. Silica's is 9.9 eV against a measured 8.9 (Afanas'ev and Stesmans, 2000)."], "quench_ps": 15.0, "partly_crystallised": false, "density_g_cm3": 5.119, "optical_permittivity_zz": 3.681, "gap_ev": {"r2scan": 1.874, "hse06": 3.104, "dielectric_dependent_pbe0": 4.046, "dielectric_dependent_pbe0_with_vibrations": 3.94}, "cations": {"Ga": {"anions_around": 4.167, "median_bond_angstrom": 1.857}, "Zn": {"anions_around": 4.233, "median_bond_angstrom": 1.992}}, "largest_force_left_ev_angstrom": 0.049, "structure_from_learned_potential": {"lattice_angstrom": [[11.924, 0.0, 0.0], [0.0, 11.924, 0.0], [0.0, 0.0, 11.924]], "sites_fractional": [["O", 0.5463, 0.3107, 0.6857], ["O", 0.8141, 0.9549, 0.9846], ["O", 0.7444, 0.5243, 0.384], ["Zn", 0.9748, 0.6769, 0.2478], ["O", 0.1359, 0.4788, 0.6602], ["Ga", 0.5088, 0.7697, 0.4253], ["Ga", 0.475, 0.5849, 0.6329], ["O", 0.5037, 0.9286, 0.3962], ["O", 0.9267, 0.2851, 0.8329], ["O", 0.5297, 0.7716, 0.0971], ["O", 0.3007, 0.277, 0.7489], ["Ga", 0.7103, 0.0673, 0.9751], ["Ga", 0.4283, 0.3681, 0.2623], ["O", 0.6935, 0.8912, 0.7753], ["Ga", 0.2274, 0.7395, 0.3608], ["Ga", 0.182, 0.8961, 0.9536], ["O", 0.7796, 0.2493, 0.6535], ["Ga", 0.9199, 0.0889, 0.3453], ["O", 0.101, 0.9216, 0.0778], ["Zn", 0.7733, 0.6861, 0.4001], ["Ga", 0.1138, 0.0706, 0.7603], ["O", 0.6732, 0.8029, 0.44], ["Zn", 0.038, 0.0621, 0.1084], ["O", 0.0896, 0.3653, 0.2211], ["O", 0.5903, 0.5005, 0.5674], ["Ga", 0.7969, 0.8404, 0.8812], ["O", 0.2923, 0.4477, 0.9103], ["O", 0.2445, 0.7196, 0.7175], ["Zn", 0.4084, 0.7766, 0.9733], ["O", 0.1427, 0.7445, 0.9419], ["O", 0.9396, 0.1676, 0.0493], ["O", 0.9173, 0.0933, 0.5046], ["Ga", 0.2532, 0.2922, 0.9176], ["O", 0.5389, 0.2783, 0.2075], ["Zn", 0.3832, 0.5082, 0.0282], ["O", 0.9219, 0.7597, 0.1175], ["O", 0.3433, 0.9597, 0.5979], ["Zn", 0.6693, 0.9504, 0.3543], ["Zn", 0.8168, 0.3674, 0.5226], ["Ga", 0.2096, 0.9771, 0.5067], ["Zn", 0.6262, 0.0353, 0.7347], ["Zn", 0.1923, 0.6714, 0.0929], ["Zn", 0.8691, 0.4384, 0.8844], ["O", 0.1361, 0.7196, 0.2351], ["O", 0.1952, 0.8935, 0.364], ["Ga", 0.6391, 0.6638, 0.0591], ["Zn", 0.3582, 0.9517, 0.3112], ["O", 0.3058, 0.2753, 0.2929], ["O", 0.7207, 0.1415, 0.8289], ["O", 0.3389, 0.5136, 0.6085], ["O", 0.6913, 0.1845, 0.0672], ["O", 0.6488, 0.0174, 0.5747], ["O", 0.4512, 0.7247, 0.5667], ["Ga", 0.5989, 0.7441, 0.7957], ["O", 0.6718, 0.7031, 0.6675], ["Zn", 0.4332, 0.6544, 0.2118], ["O", 0.8592, 0.4983, 0.6107], ["Ga", 0.5822, 0.4835, 0.8754], ["O", 0.3903, 0.4929, 0.1895], ["Ga", 0.0176, 0.4442, 0.1097], ["Zn", 0.745, 0.138, 0.5156], ["Zn", 0.3633, 0.8179, 0.6789], ["O", 0.8826, 0.4104, 0.0408], ["O", 0.0587, 0.1661, 0.3415], ["Zn", 0.6733, 0.2395, 0.2934], ["O", 0.9567, 0.0545, 0.733], ["O", 0.929, 0.7227, 0.3951], ["Ga", 0.675, 0.298, 0.768], ["O", 0.487, 0.3986, 0.4065], ["O", 0.7594, 0.0995, 0.3468], ["O", 0.1864, 0.1361, 0.1263], ["Ga", 0.5538, 0.9265, 0.1231], ["Ga", 0.8623, 0.1716, 0.7569], ["O", 0.7302, 0.6157, 0.1673], ["O", 0.5692, 0.327, 0.8994], ["Ga", 0.1624, 0.2322, 0.2396], ["Zn", 0.4529, 0.2442, 0.8145], ["O", 0.1148, 0.3535, 0.9894], ["Zn", 0.7233, 0.5555, 0.6633], ["O", 0.4686, 0.0871, 0.7603], ["Zn", 0.3343, 0.1244, 0.6611], ["O", 0.7942, 0.3382, 0.2447], ["Zn", 0.0909, 0.887, 0.2368], ["O", 0.8779, 0.8462, 0.5876], ["Ga", 0.0213, 0.241, 0.9453], ["Ga", 0.787, 0.4914, 0.2306], ["Ga", 0.2574, 0.3828, 0.6415], ["O", 0.7225, 0.4492, 0.8053], ["O", 0.2827, 0.073, 0.4071], ["O", 0.0669, 0.5761, 0.0435], ["O", 0.4628, 0.8177, 0.8213], ["Zn", 0.138, 0.5041, 0.9008], ["O", 0.9321, 0.7733, 0.8622], ["O", 0.9918, 0.5285, 0.8348], ["O", 0.5525, 0.5409, 0.0115], ["O", 0.6934, 0.7221, 0.9229], ["O", 0.9426, 0.5182, 0.2414], ["Ga", 0.9527, 0.9756, 0.5952], ["Zn", 0.822, 0.27, 0.0998], ["O", 0.0321, 0.6755, 0.6508], ["Ga", 0.5456, 0.3164, 0.5323], ["Zn", 0.3313, 0.0813, 0.0776], ["O", 0.4447, 0.1896, 0.524], ["Ga", 0.9927, 0.7139, 0.9902], ["Zn", 0.7171, 0.8455, 0.5981], ["O", 0.6808, 0.2858, 0.4616], ["Zn", 0.8371, 0.8966, 0.1421], ["O", 0.1594, 0.6713, 0.4767], ["Zn", 0.4486, 0.9795, 0.8763], ["O", 0.1456, 0.9305, 0.808], ["O", 0.372, 0.7653, 0.3219], ["O", 0.5183, 0.5908, 0.7833], ["O", 0.3433, 0.6651, 0.0626], ["O", 0.6876, 0.9222, 0.1971], ["O", 0.968, 0.3379, 0.4821], ["O", 0.4311, 0.0025, 0.1777], ["O", 0.2226, 0.3009, 0.5162], ["O", 0.9501, 0.9786, 0.2409], ["Ga", 0.5918, 0.5164, 0.4111], ["Ga", 0.2085, 0.6153, 0.6133], ["Ga", 0.0053, 0.758, 0.5229], ["O", 0.1644, 0.1045, 0.6165], ["Zn", 0.4879, 0.022, 0.5262], ["Zn", 0.5418, 0.2531, 0.0495], ["O", 0.3774, 0.213, 0.9772], ["Zn", 0.9899, 0.399, 0.3442], ["O", 0.1427, 0.1676, 0.8764], ["O", 0.5717, 0.9964, 0.9829], ["O", 0.5392, 0.6393, 0.3422], ["O", 0.0835, 0.898, 0.5585], ["O", 0.3291, 0.9339, 0.9769], ["Ga", 0.321, 0.2165, 0.4338], ["Zn", 0.0738, 0.2189, 0.5036], ["Ga", 0.9884, 0.5292, 0.6816], ["Zn", 0.0933, 0.7731, 0.7717]]}, "structure_after_r2scan": {"lattice_angstrom": [[11.72, 0.094, -0.288], [0.094, 12.066, 0.292], [-0.288, 0.292, 12.064]], "sites_fractional": [["O", 0.5409, 0.306, 0.6737], ["O", 0.8164, 0.9606, 0.9887], ["O", 0.7414, 0.4917, 0.3969], ["Zn", 0.9704, 0.6719, 0.257], ["O", 0.1331, 0.4821, 0.6497], ["Ga", 0.5074, 0.7715, 0.4331], ["Ga", 0.4745, 0.588, 0.6389], ["O", 0.4915, 0.9298, 0.3918], ["O", 0.9377, 0.2815, 0.8281], ["O", 0.5342, 0.7711, 0.0992], ["O", 0.2958, 0.2949, 0.7628], ["Ga", 0.7103, 0.0743, 0.9741], ["Ga", 0.4328, 0.3646, 0.2675], ["O", 0.6865, 0.8976, 0.781], ["Ga", 0.2297, 0.7355, 0.3637], ["Ga", 0.1751, 0.8999, 0.9469], ["O", 0.7745, 0.2589, 0.6515], ["Ga", 0.9209, 0.0839, 0.339], ["O", 0.0946, 0.9197, 0.0689], ["Zn", 0.7412, 0.6981, 0.3584], ["Ga", 0.1066, 0.0633, 0.7623], ["O", 0.669, 0.8116, 0.4475], ["Zn", 0.0362, 0.0592, 0.1039], ["O", 0.0853, 0.3602, 0.2045], ["O", 0.5929, 0.5152, 0.5767], ["Ga", 0.7952, 0.8489, 0.889], ["O", 0.3074, 0.4698, 0.9236], ["O", 0.2422, 0.7135, 0.7201], ["Zn", 0.4035, 0.7786, 0.9757], ["O", 0.1455, 0.7465, 0.9485], ["O", 0.9481, 0.1804, 0.0491], ["O", 0.9206, 0.0954, 0.4963], ["Ga", 0.2791, 0.3188, 0.9176], ["O", 0.5391, 0.2788, 0.2054], ["Zn", 0.4034, 0.5196, 0.0404], ["O", 0.9196, 0.7572, 0.1187], ["O", 0.3412, 0.9529, 0.5892], ["Zn", 0.6662, 0.9511, 0.3544], ["Zn", 0.8153, 0.376, 0.5183], ["Ga", 0.2095, 0.9671, 0.4904], ["Zn", 0.6262, 0.0429, 0.7315], ["Zn", 0.1957, 0.6682, 0.1025], ["Zn", 0.8813, 0.4329, 0.8741], ["O", 0.1342, 0.7154, 0.2385], ["O", 0.2111, 0.8914, 0.352], ["Ga", 0.6478, 0.6666, 0.0671], ["Zn", 0.3506, 0.9758, 0.3018], ["O", 0.3029, 0.281, 0.2937], ["O", 0.7191, 0.1471, 0.8274], ["O", 0.3377, 0.5196, 0.6075], ["O", 0.6942, 0.1873, 0.0649], ["O", 0.6507, 0.0202, 0.5765], ["O", 0.4521, 0.7305, 0.5739], ["Ga", 0.5995, 0.7457, 0.803], ["O", 0.6826, 0.7108, 0.6858], ["Zn", 0.4467, 0.657, 0.22], ["O", 0.8574, 0.4939, 0.6181], ["Ga", 0.589, 0.4844, 0.881], ["O", 0.4128, 0.4981, 0.1996], ["Ga", 0.9996, 0.4597, 0.118], ["Zn", 0.752, 0.1318, 0.5091], ["Zn", 0.3583, 0.8137, 0.6822], ["O", 0.8763, 0.4198, 0.0321], ["O", 0.0442, 0.1808, 0.3308], ["Zn", 0.679, 0.2358, 0.2885], ["O", 0.9474, 0.0549, 0.7244], ["O", 0.9061, 0.7244, 0.3882], ["Ga", 0.673, 0.3076, 0.7612], ["O", 0.4841, 0.3962, 0.4144], ["O", 0.7584, 0.0913, 0.3389], ["O", 0.1913, 0.1205, 0.1398], ["Ga", 0.5549, 0.9239, 0.1234], ["Ga", 0.8614, 0.1765, 0.755], ["O", 0.7279, 0.6211, 0.195], ["O", 0.5637, 0.3312, 0.8905], ["Ga", 0.1609, 0.228, 0.2313], ["Zn", 0.4534, 0.2423, 0.8029], ["O", 0.1364, 0.344, 0.9687], ["Zn", 0.7291, 0.5659, 0.6659], ["O", 0.4619, 0.0873, 0.7578], ["Zn", 0.3279, 0.1055, 0.6556], ["O", 0.8049, 0.3331, 0.2412], ["Zn", 0.0941, 0.8799, 0.2264], ["O", 0.8763, 0.8534, 0.5811], ["Ga", 0.0402, 0.2317, 0.9411], ["Ga", 0.7845, 0.4856, 0.2513], ["Ga", 0.2577, 0.3888, 0.6399], ["O", 0.7236, 0.449, 0.8059], ["O", 0.2605, 0.0824, 0.4006], ["O", 0.0671, 0.5775, 0.0474], ["O", 0.46, 0.8178, 0.826], ["Zn", 0.1434, 0.5086, 0.9147], ["O", 0.9289, 0.7782, 0.8653], ["O", 0.0005, 0.5308, 0.8326], ["O", 0.5731, 0.5402, 0.0167], ["O", 0.6973, 0.7293, 0.9348], ["O", 0.9403, 0.5148, 0.2485], ["Ga", 0.9552, 0.9774, 0.5923], ["Zn", 0.825, 0.2774, 0.0907], ["O", 0.0244, 0.68, 0.6468], ["Ga", 0.5446, 0.2908, 0.5249], ["Zn", 0.3261, 0.0799, 0.0624], ["O", 0.4395, 0.1743, 0.5193], ["Ga", 0.9953, 0.7223, 0.9963], ["Zn", 0.7166, 0.8465, 0.6035], ["O", 0.676, 0.2684, 0.4531], ["Zn", 0.8394, 0.8958, 0.1459], ["O", 0.1497, 0.6835, 0.4776], ["Zn", 0.451, 0.9759, 0.8751], ["O", 0.1414, 0.9181, 0.7959], ["O", 0.3774, 0.7353, 0.3365], ["O", 0.5206, 0.5957, 0.7889], ["O", 0.3476, 0.6692, 0.073], ["O", 0.6901, 0.9085, 0.2049], ["O", 0.9639, 0.3341, 0.4798], ["O", 0.4309, 0.0002, 0.1708], ["O", 0.2241, 0.3008, 0.5233], ["O", 0.9565, 0.9769, 0.2402], ["Ga", 0.5897, 0.5118, 0.4252], ["Ga", 0.2035, 0.6192, 0.613], ["Ga", 0.9903, 0.7614, 0.5142], ["O", 0.1608, 0.1068, 0.6251], ["Zn", 0.4894, 0.0135, 0.5213], ["Zn", 0.5395, 0.2516, 0.048], ["O", 0.385, 0.2142, 0.9794], ["Zn", 0.9781, 0.3508, 0.327], ["O", 0.137, 0.1247, 0.8926], ["O", 0.5728, 0.0003, 0.986], ["O", 0.5697, 0.6475, 0.3538], ["O", 0.0784, 0.9025, 0.536], ["O", 0.3263, 0.9358, 0.9705], ["Ga", 0.3095, 0.2191, 0.435], ["Zn", 0.069, 0.2181, 0.5179], ["Ga", 0.9899, 0.5326, 0.6812], ["Zn", 0.0883, 0.7641, 0.773]]}, "run_times": ["r²SCAN and HSE06 on the channel in our DFT code, 2 runs (3 to 12 atoms): 8 to 30 s each on 16 vCPUs (AMD EPYC, Intel Xeon).", "melt, quench and vibrations of the glass with PET-MAD, 6 runs (135 atoms): 3,164 to 4,138 s each on 4 vCPUs (AMD EPYC).", "r²SCAN relaxation of the glass in our DFT code, 6 runs (135 atoms): 243 to 547 s each on 16 vCPUs (AMD EPYC, Intel Xeon).", "levels of the glass in our DFT code, once with HSE06 and twice with dielectric-dependent PBE0, 6 runs (135 atoms): 527 to 1,126 s each on 16 vCPUs (AMD EPYC, Intel Xeon).", "melt and quench of the film with PET-MAD, 16 runs (156 atoms): 2,494 to 3,147 s each on 4 vCPUs (AMD EPYC, Intel Xeon).", "relaxation of the sheet on the film with PET-MAD and D3, 16 runs (192 atoms): 494 to 1,355 s each on 4 vCPUs (AMD EPYC, Intel Xeon).", "r²SCAN+rVV10 relaxation of the stack in our DFT code, 16 runs (192 atoms): 72 to 145 s each on 16 vCPUs (AMD EPYC, Intel Xeon)."]}